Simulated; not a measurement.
{"formula": "La3(BO3)S3", "space_group": "P-1", "property": "Seebeck coefficient against doping and temperature", "of": {"carriers": "electrons"}, "method": {"name": "Boltzmann equation at a constant relaxation time, on HSE06's bands with spin–orbit coupling, as our own script fitted them to its levels and r²SCAN's", "program": "The DFT code and BoltzTraP2 26.3.1", "known_error": "In our only tests with gaps over 1 eV in r²SCAN, on three oxides and TiCoSb, whose gaps reach 2.2 eV, it fell short of all 14 measured coefficients, typically by a third. Our checks add no k-points between the lines that a note describes, so a value can occasionally be off by several times what they show, above all where many bands cross near an edge, as in a supercell."}, "notes": ["Each mass is that of one parabolic band with as many electrons and the same conductivity or Seebeck coefficient.", "While one sign of carrier conducts, the coefficient depends on how the relaxation time changes with energy, and not on its length. The second set of values has scattering in proportion to the density of states, which in doped crystals missed measurements by more, nearly always falling short, and sometimes had the wrong sign.", "The highest power factor is sought among the dopings of 10¹⁷ to 10²¹ per cm³ that give the coefficient the carriers' own sign, and leave the Fermi level within 0.5 eV of the gap.", "Doping only moves the Fermi level in the static crystal's bands, which is crude at 10²¹ per cm³. Phonon drag and polarons are left out, and whether the crystal can be so doped or so heated isn't calculated.", "The remaining notes are on the crystal's structure and ground state.", "The gap in r²SCAN is typically 20 to 30% too narrow, by our tests."], "caution": "Some of these results are doubtful; see the notes after them.", "structure": {"cell": {"a": 4.195, "b": 7.921, "c": 11.562, "alpha": 90.95, "beta": 91.5, "gamma": 90.68}, "sites": [["La", "2i", 0.2257, 0.2451, 0.0062], ["La", "2i", 0.2286, 0.6304, 0.6747], ["La", "2i", 0.268, 0.1387, 0.6471], ["B", "2i", 0.3913, 0.5578, 0.1508], ["O", "2i", 0.2653, 0.6209, 0.0496], ["O", "2i", 0.2832, 0.4056, 0.1918], ["O", "2i", 0.3349, 0.3671, 0.8019], ["S", "2i", 0.2323, 0.6289, 0.4161], ["S", "2i", 0.254, 0.9378, 0.8621], ["S", "2i", 0.2528, 0.1154, 0.3939]], "relaxed_in": "r²SCAN", "starting_structure": "a guess, made by putting other elements into another crystal's structure, and relaxing or resizing it with learned potentials"}, "values": {"net_doping_per_cm3": [1e+18, 1e+19, 1e+20, 1e+21], "seebeck_coefficient_microvolt_per_K": {"300 K": [-487, -289, -101, null], "600 K": [-550, -352, -156, null], "900 K": [-585, -387, -189, null]}, "seebeck_coefficient_with_scattering_by_density_of_states_microvolt_per_K": {"300 K": [-474, -279, -98, null], "600 K": [-544, -346, -151, null], "900 K": [-578, -379, -182, null]}, "seebeck_coefficient_by_axis_microvolt_per_K": {"best conducting": {"300 K": [-488, -290, -101, null], "600 K": [-550, -352, -156, null], "900 K": [-585, -387, -189, null]}, "second": {"300 K": [-487, -290, -101, null], "600 K": [-550, -352, -156, null], "900 K": [-586, -387, -190, null]}, "third": {"300 K": [null, null, null, null], "600 K": [null, null, null, null], "900 K": [null, null, null, null]}}, "conductivity_over_relaxation_time_1e18_per_ohm_m_s": {"300 K": [0.043, 0.43, 4.2, null], "600 K": [0.042, 0.42, 4.2, null], "900 K": [0.041, 0.41, 4.1, null]}, "conductivity_over_relaxation_time_by_axis_1e18_per_ohm_m_s": {"best conducting": {"300 K": [0.068, 0.68, 6.7, null], "600 K": [0.067, 0.67, 6.7, null], "900 K": [0.066, 0.66, 6.5, null]}, "second": {"300 K": [0.06, 0.59, 5.9, null], "600 K": [0.058, 0.58, 5.8, null], "900 K": [0.057, 0.57, 5.7, null]}, "third": {"300 K": [null, null, null, null], "600 K": [null, null, null, null], "900 K": [null, null, null, null]}}, "fermi_level_above_the_conduction_band_bottom_eV": {"300 K": [-0.09, -0.02, 0.07, null], "600 K": [-0.22, -0.1, 0.05, null], "900 K": [-0.36, -0.18, 0.03, null]}, "conductivity_mass_in_electron_masses": {"300 K": [0.65, 0.66, 0.67, null], "600 K": [0.67, 0.67, 0.68, null], "900 K": [0.68, 0.68, 0.69, null]}, "seebeck_mass_in_electron_masses": {"300 K": [0.95, 0.94, 0.78, null], "600 K": [0.77, 0.77, 0.69, null], "900 K": [0.68, 0.67, 0.63, null]}, "highest_power_factor_over_relaxation_time_1e10_W_per_m_K2_s": {"300 K": 5.1, "600 K": 10, "900 K": 15}, "doping_at_that_power_factor_per_cm3": {"300 K": 4e+19, "600 K": 9e+19, "900 K": 1e+20}, "seebeck_coefficient_at_that_power_factor_microvolt_per_K": {"300 K": -164, "600 K": -168, "900 K": -170}, "gap_of_these_bands_eV": 2.49}, "ground_state": {"method": "r²SCAN", "program": "dft", "energy_above_hull_meV_per_atom": 0, "magnetic_order": "none"}, "notes_on_the_results": {"notes": ["The bands are r²SCAN's, corrected by a fit to HSE06's own levels at 37 k-points. Near the edges the fit misses a point that is left out of it by about 3 meV, on average.", "The bands have a gap of 2.49 eV, against a gap of 1.98 eV in r²SCAN with spin–orbit coupling. HSE06 places f bands only roughly, so these results would be unreliable if the narrow f bands of La lay near a band edge, which this calculation doesn't tell.", "Within 0.3 eV of their bottom, the conduction bands have minima at the zone-boundary point k = (0, 0, 0.5) (one valley). Here k is in the reciprocal axes of the conventional cell. Valleys with a barrier of under 15 meV between them count as one. Where two bands cross, the interpolation can make the crossing look like a valley.", "The sums count the calculated bands' states within 1.2 eV of the band edges, with BoltzTraP2's limit on the Fermi function's argument (fd._FD_XMAX) set to 60. For the second set, our script finds the mean squared velocity at each energy in bins of 0.005 meV, on up to eight randomly shifted k-meshes.", "BoltzTraP2 interpolated the bands from 602 k-points that symmetry leaves distinct, and misses further points near the edges by about 1 meV. The crystal's lattice planes lie up to 11.6 Å apart, so each k-point near a band edge was put on a line of 12 across the zone, at right angles to those planes. As a check, the sums were repeated with lines of half as many, and with a Fourier series that is smoother from one line to the next, each time with other random shifts. That changes the given tables of Seebeck coefficients and conductivities by 1% or less, with a coefficient's size taken as at least 86 μV/K and at most 500. The values along an axis are null wherever it conducts under 2% as well as the best, since the fit's errors of a few meV can exceed the bands' own dispersion along it.", "A Seebeck coefficient is also null where the Fermi level would lie over 0.5 eV beyond the gap, which wasn't calculated.", "The values without an axis are for grains of all orientations side by side. In so low a symmetry the axes are the conductivity's principal ones, which are found anew at each doping and temperature. It can conduct under 5% as well along the third as it does at best, so the coefficient there is of little use."]}, "run_times": {"this_property": ["r²SCAN+SOC single point with band energies, 8 runs (20 atoms, 24 k-points): from 20 s (bands at 7 k-points) to 61 s (bands at 70 k-points) on 16 vCPUs (AMD EPYC), summing to 6.0 min.", "Gaussian-process model of a hybrid's correction to the bands, 3 runs: 2 s each on 4 vCPUs (Intel Xeon), summing to 6 s.", "HSE06+SOC single point with band energies, 2 runs (20 atoms, 12 k-points, light settings): 95 s (bands at 12 k-points) and 2.1 min (bands at 18 k-points) on 32 vCPUs (AMD EPYC).", "r²SCAN+SOC single point with band energies, 3 runs (20 atoms, 24 k-points): from 95 s to 1.9 min (both of those: bands at 91 k-points) on 16 vCPUs (Intel Xeon), summing to 5.3 min.", "BoltzTraP2, band interpolation and Boltzmann transport, 3 runs (20 atoms, 10 bands): from 10 s (413 irreducible k-points) to 14 s (602 irreducible k-points) on 4 vCPUs (AMD EPYC), summing to 35 s.", "BoltzTraP2, band interpolation and search for valleys (20 atoms, 10 bands, 336 irreducible k-points): 3 s on 4 vCPUs (AMD EPYC).", "Together these used 5.0 vCPU-hours."]}}